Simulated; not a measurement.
{"material": "amorphous SiO₂/largely crystalline HfO₂ with an oxide layer of 50% La and 50% Lu", "family": "dipole layers between amorphous silica and largely crystalline hafnia", "design": {"dopant": "La", "codopant": "Lu", "share": 50}, "added_cations_1e14_per_cm2": {"La": 3.63, "Lu": 3.63}, "method": "Learned potentials made this structure. NEP89 quenched the two films, and PET-MAD relaxed them, and then, with every mass set to 25 u, melted the middle of the stack at 5000 K, held it at 3200 K for 4.5 ps, cooled it to 1400 K in 9 ps and then to 100 K, and relaxed it. r²SCAN at 500 eV (PAW, Γ point, dipole correction) then relaxed it for up to 12 steps, towards 0.12 eV/Å. Atoms tagged 0 stayed where the potentials put them, and those tagged 2 moved as one body. The undoped stacks' and crystalline oxides' values were calculated beforehand in the DFT code, with the same PAW files. A threshold shift is the vacuum step of a blank, which is the same stack with a layer of HfO₂, less this stack's.", "check_against_measurements": "This method missed its check: for six elements, differences between mean shifts were 0.32 V off, where 0.25 was allowed and predicting no change gives 0.44. That supports a large change's direction, and not its size. The other quantities are unchecked. No measured shift was compared for Lu.", "limits": "There is no silicon channel, gate metal or fixed charge, and the layer was put at the interface by hand. The potentials have no explicit long-range electrostatics. PET-MAD's energies favour large dipoles more than r²SCAN's do, so it probably exaggerates differences between layers. The slab's free faces can set its gap. The melt's height is fixed by an assumed volume for each oxide, which the added thickness mostly repeats.", "note": "This is one small glass. Its step scatters from glass to glass by 0.6 to 1.2 V, depending on the layer, so only the mean of many is a prediction. A state's shares are as the DFT code divides it among the atoms, and another division would give other shares.", "zero_of_the_shifts": "The blank only adds HfO₂ to HfO₂, which should shift nothing, yet its vacuum step lies 0.26 ± 0.05 V from that of the stack with no layer, for an unknown cause. So the zero of these shifts is unsure by about that much, and those from the blank were mostly more negative than the measured ones.", "threshold_shift_of_all_cells_V": {"mean": -0.413, "standard_error": 0.068, "cells": 128, "mean_from_the_stack_with_no_layer": -0.148}, "r2SCAN": {"vacuum_step_hafnia_less_silica_eV": -0.815, "slab_gap_eV": 4.094, "highest_filled_state_shares": {"Si": 0.0, "O": 0.95, "Hf": 0.04, "Lu": 0.01, "La": 0.0}, "lowest_empty_state_shares": {"Si": 0.03, "O": 0.28, "Hf": 0.01, "Lu": 0.03, "La": 0.66}, "threshold_shift_V": -1.051, "largest_force_left_eV_per_angstrom": 0.05, "dopants": {"La": {"effective_coordination_number": 5.29, "oxygen_bond_angstrom": 2.418, "share_of_its_oxygens_on_Si": 0.67, "share_of_its_oxygens_on_Hf": 0.43}, "Lu": {"effective_coordination_number": 5.91, "oxygen_bond_angstrom": 2.235, "share_of_its_oxygens_on_Si": 0.45, "share_of_its_oxygens_on_Hf": 0.59}}, "Si_O_Si_bridges": 39, "oxygens_on_one_Si": 18, "O_O_bonds": 0}, "structure_from_the_learned_potentials": {"cell_angstrom": [10.5, 10.5, 29.0], "elements": "Si O O O O Si O Si O O O O O O O O Si O O O O Si Si O Si Si Si Si O O O O O O O O O Si O O O Si Si O O O Si O Si Si Si Si O O Si O O O O O O O Si Si O O Si Si O Si O O O O O O O Hf O O O O O O Hf Hf Hf Hf Hf Hf Hf O O Hf Hf Hf Hf Hf Hf Hf Hf Hf Hf O O O O O Hf O O O Hf O O Hf O O O O O O O O O O O O O Hf O O Hf O O O O O Hf O O O O O O Lu O Lu O O La La O O O Lu La O O O O Lu O La", "tags": "00000110011001011111111110001000100000011011111001110100100101001111111022111212111212111222212111111221221221112122111222122212221122221112211211111111111111111111", "positions_angstrom": [[9.438, 1.567, 7.237], [3.667, 6.087, 7.396], [10.252, 8.343, 5.616], [7.912, 2.169, 7.39], [0.241, 3.894, 8.518], [5.452, 2.307, 10.518], [2.54, 0.102, 15.171], [0.986, 3.529, 7.145], [6.335, 0.138, 7.151], [7.456, 7.839, 9.752], [4.041, 1.718, 11.054], [3.45, 8.221, 8.92], [4.907, 9.695, 5.259], [1.39, 1.964, 10.756], [9.073, 8.654, 8.116], [2.543, 1.869, 13.205], [2.072, 6.503, 15.387], [8.131, 7.448, 15.423], [9.821, 4.873, 11.062], [8.119, 4.56, 13.459], [2.859, 4.011, 11.798], [6.256, 7.283, 10.622], [6.551, 9.19, 12.76], [6.816, 1.881, 11.438], [9.628, 4.699, 9.414], [6.342, 1.71, 7.506], [2.511, 9.424, 8.33], [1.383, 8.343, 5.82], [8.091, 9.222, 12.288], [2.467, 2.821, 7.267], [5.47, 8.047, 7.2], [5.261, 2.635, 6.69], [8.571, 1.771, 13.346], [9.355, 0.16, 6.456], [1.267, 4.969, 6.47], [10.402, 2.577, 6.381], [9.43, 6.233, 8.856], [3.481, 10.419, 5.671], [10.253, 1.352, 8.631], [1.724, 10.244, 9.46], [5.221, 6.622, 9.551], [2.72, 5.62, 6.15], [6.558, 7.255, 15.21], [8.209, 3.965, 9.377], [5.815, 1.817, 9.047], [6.238, 0.201, 13.315], [2.039, 1.564, 14.709], [7.583, 8.795, 5.871], [6.082, 9.27, 6.336], [6.937, 1.65, 13.064], [2.666, 2.425, 11.671], [8.998, 7.669, 9.356], [2.229, 6.995, 5.386], [3.207, 5.724, 14.544], [9.071, 9.065, 6.527], [2.196, 9.582, 5.101], [2.359, 2.684, 15.842], [1.453, 8.596, 7.426], [3.56, 4.339, 5.483], [6.681, 6.132, 11.671], [3.37, 10.364, 7.312], [9.831, 8.022, 10.721], [4.518, 7.212, 8.209], [3.714, 2.834, 6.17], [10.085, 0.094, 11.018], [0.375, 1.282, 14.572], [9.679, 9.241, 11.831], [9.67, 2.376, 14.417], [1.981, 0.524, 19.925], [0.584, 0.811, 9.934], [6.165, 2.846, 13.814], [3.457, 1.497, 5.24], [0.23, 9.718, 21.872], [3.735, 1.945, 22.081], [9.039, 8.603, 20.263], [0.585, 0.497, 17.785], [8.878, 10.203, 16.11], [7.234, 0.472, 23.461], [5.418, 3.211, 20.145], [7.229, 9.718, 21.874], [5.596, 7.588, 16.464], [5.425, 5.738, 20.122], [3.891, 8.555, 18.274], [5.481, 6.879, 23.892], [7.144, 4.364, 19.74], [3.733, 0.471, 23.46], [8.364, 1.1, 17.302], [7.28, 9.712, 19.81], [10.495, 4.458, 16.494], [1.982, 8.31, 22.357], [8.982, 3.063, 22.377], [8.98, 4.437, 23.846], [1.983, 1.622, 23.896], [7.182, 4.113, 15.27], [5.482, 8.309, 22.357], [0.215, 9.742, 19.506], [1.96, 1.824, 18.408], [5.438, 2.051, 18.29], [5.569, 7.148, 18.632], [3.737, 4.658, 19.776], [3.755, 9.925, 19.758], [7.231, 5.729, 23.471], [3.731, 5.729, 23.471], [5.586, 0.502, 19.708], [8.981, 6.878, 23.892], [5.48, 9.683, 23.824], [5.669, 3.432, 16.475], [1.98, 4.437, 23.846], [5.483, 3.061, 22.378], [4.005, 5.856, 18.022], [7.333, 2.802, 18.419], [10.474, 3.798, 14.422], [0.231, 5.728, 23.47], [3.637, 3.246, 18.237], [3.73, 4.469, 21.892], [0.233, 0.472, 23.46], [8.653, 5.103, 16.271], [8.789, 2.556, 15.813], [9.013, 3.751, 20.269], [0.231, 4.47, 21.89], [5.481, 4.437, 23.845], [7.232, 4.471, 21.891], [1.998, 5.721, 19.838], [0.232, 1.947, 22.081], [8.985, 9.682, 23.825], [1.98, 6.878, 23.89], [0.412, 3.226, 18.018], [3.732, 7.193, 22.075], [0.231, 7.192, 22.073], [8.982, 8.308, 22.357], [0.159, 8.375, 17.949], [10.263, 5.705, 18.244], [1.984, 3.061, 22.377], [8.983, 1.621, 23.899], [7.231, 7.192, 22.074], [7.234, 1.947, 22.082], [6.414, 0.69, 17.075], [5.466, 8.489, 20.262], [0.349, 4.463, 19.746], [5.485, 1.622, 23.899], [1.983, 9.684, 23.825], [1.94, 3.176, 20.174], [8.796, 0.402, 19.153], [3.727, 9.717, 21.872], [2.47, 7.921, 16.04], [8.751, 7.154, 17.544], [10.475, 8.777, 13.129], [3.786, 4.356, 16.377], [1.816, 5.444, 16.655], [5.682, 8.554, 11.518], [0.336, 9.386, 15.528], [4.594, 5.085, 12.657], [7.167, 8.486, 18.282], [3.699, 0.707, 17.958], [6.057, 8.302, 14.034], [7.631, 4.144, 11.334], [9.735, 6.086, 13.092], [6.065, 5.729, 14.78], [7.264, 5.886, 18.451], [1.933, 8.543, 20.102], [5.507, 3.886, 10.828], [2.042, 7.227, 18.322], [0.539, 6.603, 14.891], [4.438, 9.673, 16.218]]}, "structure_after_r2SCAN": {"cell_angstrom": [10.5, 10.5, 29.0], "elements": "Si O O O O Si O Si O O O O O O O O Si O O O O Si Si O Si Si Si Si O O O O O O O O O Si O O O Si Si O O O Si O Si Si Si Si O O Si O O O O O O O Si Si O O Si Si O Si O O O O O O O Hf O O O O O O Hf Hf Hf Hf Hf Hf Hf O O Hf Hf Hf Hf Hf Hf Hf Hf Hf Hf O O O O O Hf O O O Hf O O Hf O O O O O O O O O O O O O Hf O O Hf O O O O O Hf O O O O O O Lu O Lu O O La La O O O Lu La O O O O Lu O La", "tags": "00000110011001011111111110001000100000011011111001110100100101001111111022111212111212111222212111111221221221112122111222122212221122221112211211111111111111111111", "positions_angstrom": [[9.438, 1.567, 7.237], [3.667, 6.087, 7.396], [10.252, 8.343, 5.616], [7.912, 2.169, 7.39], [0.241, 3.894, 8.518], [5.351, 2.215, 10.501], [2.599, -0.09, 14.923], [0.986, 3.529, 7.145], [6.335, 0.138, 7.151], [7.425, 7.819, 9.628], [3.909, 1.628, 10.91], [3.45, 8.221, 8.92], [4.907, 9.695, 5.259], [1.251, 1.878, 10.801], [9.073, 8.654, 8.116], [2.596, 1.883, 13.131], [1.948, 6.277, 15.144], [7.955, 7.03, 15.046], [9.751, 4.812, 11.03], [8.031, 4.255, 13.327], [2.753, 3.961, 11.567], [6.312, 7.161, 10.517], [6.494, 8.925, 12.666], [6.69, 1.72, 11.396], [9.598, 4.69, 9.391], [6.342, 1.71, 7.506], [2.511, 9.424, 8.33], [1.383, 8.343, 5.82], [8.06, 8.886, 12.274], [2.467, 2.821, 7.267], [5.47, 8.047, 7.2], [5.261, 2.635, 6.69], [8.593, 1.472, 13.123], [9.355, 0.16, 6.456], [1.267, 4.969, 6.47], [10.402, 2.577, 6.381], [9.43, 6.233, 8.856], [3.481, 10.419, 5.671], [10.253, 1.352, 8.631], [1.692, 10.207, 9.463], [5.205, 6.513, 9.51], [2.72, 5.62, 6.15], [6.368, 6.86, 14.939], [8.178, 3.967, 9.269], [5.787, 1.808, 9.026], [6.22, -0.081, 13.193], [2.024, 1.364, 14.542], [7.583, 8.795, 5.871], [6.082, 9.27, 6.336], [6.947, 1.359, 12.982], [2.587, 2.37, 11.582], [8.99, 7.653, 9.327], [2.229, 6.995, 5.386], [3.056, 5.524, 14.244], [9.071, 9.065, 6.527], [2.196, 9.582, 5.101], [2.237, 2.425, 15.749], [1.453, 8.596, 7.426], [3.56, 4.339, 5.483], [6.804, 6.033, 11.547], [3.37, 10.364, 7.312], [9.824, 7.95, 10.683], [4.518, 7.212, 8.209], [3.714, 2.834, 6.17], [9.94, -0.0, 10.933], [0.388, 1.042, 14.34], [9.643, 9.146, 11.794], [9.666, 2.123, 14.196], [1.917, 0.176, 19.654], [0.509, 0.734, 9.932], [6.218, 2.381, 13.941], [3.457, 1.497, 5.24], [0.176, 9.351, 21.606], [3.68, 1.577, 21.814], [8.985, 8.249, 19.996], [0.539, 0.167, 17.507], [8.801, 9.856, 15.83], [7.179, 0.105, 23.194], [5.363, 2.851, 19.878], [7.174, 9.351, 21.607], [5.501, 7.175, 16.245], [5.375, 5.371, 19.86], [3.857, 8.233, 18.037], [5.426, 6.512, 23.625], [7.102, 4.001, 19.472], [3.678, 0.104, 23.193], [8.273, 0.754, 17.011], [7.227, 9.349, 19.542], [10.436, 4.097, 16.29], [1.927, 7.942, 22.09], [8.927, 2.696, 22.11], [8.925, 4.069, 23.579], [1.928, 1.255, 23.63], [7.095, 3.824, 15.107], [5.427, 7.942, 22.09], [0.148, 9.396, 19.239], [1.908, 1.508, 18.155], [5.366, 1.742, 18.026], [5.525, 6.793, 18.395], [3.673, 4.309, 19.526], [3.705, 9.6, 19.5], [7.176, 5.362, 23.204], [3.676, 5.362, 23.204], [5.552, 0.14, 19.415], [8.926, 6.511, 23.625], [5.425, 9.316, 23.557], [5.596, 3.239, 16.371], [1.925, 4.069, 23.579], [5.428, 2.694, 22.111], [3.917, 5.543, 17.789], [7.297, 2.437, 18.164], [10.445, 3.549, 14.219], [0.176, 5.361, 23.203], [3.557, 2.935, 17.983], [3.675, 4.102, 21.625], [0.178, 0.105, 23.193], [8.622, 4.809, 16.054], [8.797, 2.264, 15.607], [8.956, 3.386, 20.014], [0.176, 4.103, 21.624], [5.426, 4.07, 23.578], [7.177, 4.104, 21.624], [1.943, 5.368, 19.597], [0.177, 1.58, 21.814], [8.93, 9.314, 23.558], [1.926, 6.511, 23.623], [0.336, 2.881, 17.812], [3.677, 6.825, 21.808], [0.176, 6.825, 21.806], [8.927, 7.941, 22.09], [0.102, 8.042, 17.691], [10.208, 5.378, 18.021], [1.929, 2.694, 22.11], [8.928, 1.254, 23.632], [7.176, 6.825, 21.807], [7.179, 1.58, 21.816], [6.316, 0.395, 16.758], [5.436, 8.129, 20.004], [0.288, 4.124, 19.503], [5.43, 1.254, 23.632], [1.928, 9.317, 23.558], [1.883, 2.824, 19.924], [8.735, 0.027, 18.846], [3.672, 9.35, 21.605], [2.444, 7.651, 15.825], [8.698, 6.811, 17.241], [10.509, 8.751, 13.047], [3.71, 4.11, 16.125], [1.713, 5.174, 16.367], [5.627, 8.379, 11.387], [0.395, 9.193, 15.408], [4.295, 5.334, 12.245], [7.106, 8.152, 17.987], [3.652, 0.395, 17.72], [5.852, 8.0, 13.852], [7.586, 3.956, 11.241], [9.414, 6.055, 13.058], [5.855, 5.364, 14.468], [7.246, 5.563, 18.23], [1.874, 8.195, 19.846], [5.429, 3.785, 10.868], [1.996, 6.889, 18.094], [0.426, 6.502, 14.679], [4.436, 9.365, 15.996]]}, "run_times": ["melt and quench of 2 cells with the learned potential PET-MAD, 64 runs (164 atoms): 2,017 to 5,329 s each on 4 vCPUs (AMD EPYC, Intel Xeon).", "r²SCAN relaxation, 128 runs (164 atoms): 129 to 757 s each on 16 vCPUs (AMD EPYC, Intel Xeon).", "HSE06 single point, 4 runs (164 atoms): 446 to 732 s each on 16 vCPUs (AMD EPYC, Intel Xeon)."]}